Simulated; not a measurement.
{"formula": "Ag2CdO4", "space_group": "I4_1/a", "property": "point defect", "of": {"defect": "Eu on Cd's site"}, "method": {"name": "HSE06 supercell at one k-point, with the atoms held where r²SCAN left them after a search in PBEsol, and corrected for its size", "program": "VASP 6.6.1, with our DFT code for the band gap and the permittivities, and pydefect 0.10.1 for the correction", "known_error": "Levels of a 4f shell weren't checked against measurement, but in r²SCAN Eu's lay 1.1 and 2.9 eV nearer the valence band, in two crystals, than an empirical model of spectra puts them."}, "notes": ["Charges from +3 to −1 were calculated, in a supercell of 70 atoms whose images lie 10.0 Å apart. There, at one mean-value k-point, away from Γ, VASP relaxed 17 defect structures with PBEsol, and then, with r²SCAN, the best at each charge that the defect held. A relaxation stops, often at its first step in the second functional, once it is predicted to gain under 4 meV more in the first or 8 meV in the second, and that gain is counted. One that runs out of steps may have up to 50 meV left. The size correction (after Kumagai and Oba) uses a static permittivity of 11.9 to 16.8 by axis.", "Where Eu has a partly filled d or f shell, its levels are less sure, since its structures and spins come from semilocal functionals, and a hybrid too can misplace such a shell. Spin–orbit coupling is left out, though it is strong in the f shell of Eu.", "Each charge's spin was set by Hund's rule. Only the nearest neighbours are listed, so longer bonds may be left out.", "The remaining notes are on the crystal's structure and ground state.", "The gap of an oxide of Zn, Cd, In or tetravalent Sn in r²SCAN is often half the real one."], "caution": "Some of these results are doubtful; see the notes after them.", "values": {"host_band_gap_eV": 2.15, "stable_charges": [1, 0], "further_charges_may_be_stable": true, "transition_levels": [{"charges": "+1/0", "above_valence_band_eV": null, "below_conduction_band_eV": null}]}, "structure": {"origin_choice": 2, "cell": {"a": 5.874, "c": 10.033}, "sites": [["Ag", "8c", 0, 0, 0], ["Cd", "4b", 0, 0.25, 0.625], ["O", "16f", 0.1541, 0.0503, 0.8245]], "relaxed_in": "r²SCAN", "starting_structure": "a guess, made by putting other elements into another crystal's structure, and relaxing or resizing it with learned potentials"}, "ground_state": {"method": "r²SCAN", "program": "our DFT code", "energy_above_hull_meV_per_atom": 0, "magnetic_order": "none"}, "notes_on_the_results": {"notes": ["VASP then ran HSE06 on two of the defect's structures and on the perfect cell, with the atoms held. Those are the states that were stable in r²SCAN or might become so, with any other spin that lay lowest in PBEsol but that neither of the two could hold, and the hybrid hasn't tested any other charge. The valence-band top is the perfect cell's highest level, moved by r²SCAN's step from its k-point to the true top, and the gap of 2.2 eV is HSE06's by our DFT code.", "As the Fermi level rises through the gap, the defect's charge goes from +1 to 0. (+1/0) isn't settled: at a charge of 0, a further electron may well be held like the one before it, but this method can't show by how much. It isn't known whether the defect can turn negative.", "Counting from the valence-band top, the study from r²SCAN's energies, in the same gap, has (+1/0) not settled.", "At a charge of +1, with six unpaired electrons and 99% of the atoms' spin on one Eu, it has 8 O at 2.40 to 2.49 Å, where Cd had 8 O at 2.40 to 2.49 Å.", "In HSE06 some of the charge is in a band at a charge of 0, so that state is left out.", "These further numbers aren't settled. A state at a charge of 0 isn't counted, since some of the charge is in a band. If it is counted, then by HSE06's own states, at +1 and 0, (+1/0) lies 10.46 eV inside the conduction band. A level so far inside a band says little of the defect, since one of its two states is then far from the lowest at its charge. The energy of so spread an electron depends on the cell. At its one k-point, the perfect crystal's lowest empty level lies 0.18 eV above the conduction-band bottom, and the electron gains up to 0.15 eV by exchange with itself. The energy of so spread a hole depends on the cell. At its one k-point, the perfect crystal's highest filled level lies 0.04 eV below the valence-band top, and the hole gains up to 0.15 eV by exchange with itself."]}, "run_times": {"this_property": ["Our DFT code, r²SCAN single point (14 atoms, 4×4×4 k-mesh): 5 s on 4 vCPUs (AMD EPYC).", "Our DFT code, HSE06 single point with band energies (14 atoms, 5×5×5 k-mesh, bands at 2 k-points): 81 s on 16 vCPUs (AMD EPYC).", "Our DFT code, r²SCAN single point with band energies (14 atoms, 5×5×5 k-mesh, bands at 4 k-points): 9 s on 4 vCPUs (AMD EPYC).", "Our DFT code, r²SCAN DFPT Γ-point phonons, permittivity and Born charges with their ground state (14 atoms, 128 k-points, further k-points of its own for the field's response): 59 s on 16 vCPUs (AMD EPYC).", "pydefect, finite-size charge corrections, 19 runs: 2 to 4 s each on 4 vCPUs, summing to 45 s.", "Its runs, timed or not, include those on the perfect crystal, and the semilocal search for the defect's structures."]}}